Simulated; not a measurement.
{"material": "Fd-3m LaNi₂(111) on P-6m2 TaN(11-20)", "family": "joints between two conductors", "design": {"substrate": "TaN P-6m2", "film": "LaNi2", "fit": 1}, "method": "One abrupt interface between two stoichiometric slabs in vacuum, at 0 K, with the film strained to the substrate. Indices are on the axes of each space group's standard setting. Each crystal was relaxed beforehand in r²SCAN+rVV10 in VASP. The learned potential PET-MAD ranked its faces and endings, and with D3 chose the arrangement, and but for magnetic metals and some other magnets set the film's thinning and inner displacements and each slab's far face, which DFT holds as they are. r²SCAN+rVV10 in our DFT code (PAW, 480 eV, dipole correction) relaxed up to 6 Å on each side of the interface, and the same atoms of each slab alone, for up to three pairs of endings. The values are those of the pair with the highest work of separation less the cost of its two cuts, which is the potential's less what the bare slabs gain in DFT.", "check_against_measurements": {"summary": "The works were compared with published values for 30 pairs. The 6 pairs of solid elements, whose values rest on estimated surface energies, were 0.27 J/m² off (root mean square), but the 24 of a metal on a carbide, nitride or boride, mostly measured as liquid drops and then raised by 28% (the median by which the solid metals' calculated surface energies exceed their liquids' measured surface tensions), were 1.3 J/m² too high on average, and their differences hardly beat predicting none (1.15 against 1.26 J/m²). The work functions of 41 faces, nearly all of elements, were 0.31 eV off, and 0.11 eV too low on average. Works between other compounds, and the distance, are unchecked. About a fifth of the library was added after this comparison: most of its magnets, ordered alloys and semimetals, every crystal of over 24 atoms, and those with Pr, Nd or a noble gas.", "properties": {"work of separation": {"bar": "missed, with an error in a change of 1.18 J/m², against a bar of 0.45 and 1.44 for predicting no change", "least_change_taken_as_resolved": "1.45 J/m²"}, "contact potential": {"bar": "missed, with an error in a change of 0.41 eV, against a bar of 0.30 and 0.82 for predicting no change", "least_change_taken_as_resolved": "0.45 eV"}}}, "warnings": ["Nothing tests how far the two crystals would react in time, or whether this interface could be grown. Other faces, endings or oxygen contents can give very different values."], "caution": "Some of these results are doubtful; see the notes after them.", "substrate": {"formula": "TaN", "space_group": "P-6m2", "lattice_lengths_A": [2.931, 2.931, 2.881], "face": "(11-20)", "cells_in_the_ending": 1, "outer_planes_before_relaxing": "TaN, TaN at 1.5 Å, TaN at 2.9 Å", "on_the_relaxed_bare_face": "each element's outermost atom lies at a depth of 0.0 Å for Ta and 0.1 Å for N", "bare_work_function_eV": 4.7}, "film": {"formula": "LaNi2", "space_group": "Fd-3m", "lattice_lengths_A": [7.277, 7.277, 7.277], "face": "(111)", "cells_in_the_ending": 1, "outer_planes_before_relaxing": "Ni, La at 0.5 Å, Ni₃ at 2.1 Å", "on_the_relaxed_bare_face": "each element's outermost atom lies at a depth of 0.0 Å for La and 0.4 Å for Ni", "note": "The lattice lengths are the unstrained crystal's, and the bare levels the strained film's.", "bare_work_function_eV": 2.76}, "fit": "2 cells of LaNi₂(111) on 3 of TaN(11-20), with [10-1] along [1-100], in 43.9 Å² and 84 atoms; the film is strained by −1.4% and −3.0% in the plane and +2.5% along its normal", "values": {"work_of_separation_J_per_m2": 3.41, "shortest_distance_across_A": 2.37, "contact_potential_eV": -1.94}, "standard_errors": {}, "definitions": {"work_of_separation_J_per_m2": "The energy to part the interface into two relaxed slabs, with the film still strained.", "shortest_distance_across_A": "The shortest distance between an atom of the substrate and one of the film.", "contact_potential_eV": "The film's work function less the substrate's, on the bare faces that join."}, "search": ["the learned potential PET-MAD, with D3's dispersion, relaxed 32 placings of 2 pairs of endings, and has a work of separation of 3.82 J/m² for this one", "TaN ends, before relaxing and in one cell of its face, in TaN, TaN at 1.5 Å, TaN at 2.9 Å", "LaNi₂ ends, before relaxing and in one cell of its face, in Ni, La at 0.5 Å, Ni₃ at 2.1 Å"], "other_endings": ["in the same DFT with LaNi₂ ending in La, Ni₃ at 1.6 Å, which ranks 0.84 J/m² behind: contact potential −2.17 eV and work of separation 2.59 J/m², with a bare work function of 2.53 eV for LaNi₂ and La–N nearest across (its joined cell's furthest atom, of La, moved 1.25 Å; less sure, for a rearranged joined cell)"], "bonding": "shortest distance across 2.37 Å (Ni–Ta, the film's atom first); contacts within 1.17 times their covalent radii and 0.7 Å of both atoms' shortest: Ni–Ta 9.1 per nm² at 2.37–3.07 Å, La–N 6.8 per nm² at 2.42–2.71 Å, La–Ta 4.6 per nm² at 3.17–3.23 Å", "structure": {"cell_A": [[0.0, 5.076, 0.0], [-8.642, 0.0, 0.0], [0.0, 0.0, 38.4]], "symbols": "Ta N Ta N Ta N Ta N Ta N Ta N Ta N Ta N Ta N Ta N Ta N Ta N Ta N Ta N Ta N Ta N Ta N Ta N Ta N Ta N Ta N Ta N Ta N Ta N La Ni Ni Ni La Ni La Ni Ni Ni La Ni La Ni Ni Ni La Ni La Ni Ni Ni La Ni La Ni Ni Ni La Ni La Ni Ni Ni La Ni", "substrate_atoms": 48, "positions_from_the_learned_potential_A": [[-5.76, 2.41, 7.05], [-4.32, 0.94, 7.1], [-5.76, 0.01, 8.38], [-4.32, 3.38, 8.4], [-5.76, 2.54, 9.9], [-4.32, 0.84, 9.91], [-5.76, 0.0, 11.35], [-4.32, 3.39, 11.35], [-5.76, 2.54, 12.82], [-4.32, 0.85, 12.81], [-5.76, 5.07, 14.26], [-4.32, 3.38, 14.25], [-5.76, 2.54, 15.74], [-4.32, 0.82, 15.75], [-5.76, 5.0, 17.16], [-4.35, 3.43, 17.07], [-2.88, 2.41, 7.05], [-1.44, 0.94, 7.1], [-2.88, 0.01, 8.38], [-1.44, 3.38, 8.4], [-2.88, 2.54, 9.9], [-1.44, 0.84, 9.91], [-2.88, 0.0, 11.35], [-1.44, 3.39, 11.35], [-2.88, 2.54, 12.82], [-1.44, 0.85, 12.81], [-2.88, 5.07, 14.27], [-1.44, 3.38, 14.26], [-2.88, 2.53, 15.78], [-1.44, 0.83, 15.75], [-2.91, 4.98, 17.16], [-1.45, 3.46, 17.08], [-8.64, 2.41, 7.05], [-7.2, 0.94, 7.1], [-8.64, 0.01, 8.38], [-7.2, 3.38, 8.4], [-8.64, 2.54, 9.9], [-7.2, 0.84, 9.91], [-8.64, 0.0, 11.35], [-7.2, 3.39, 11.35], [-0.0, 2.54, 12.82], [-7.2, 0.85, 12.81], [-0.0, 5.07, 14.28], [-7.21, 3.38, 14.25], [-8.64, 2.53, 15.79], [-7.21, 0.82, 15.75], [-8.62, 4.98, 17.18], [-7.17, 3.44, 17.05], [-4.67, 2.7, 31.35], [-2.48, 3.95, 29.78], [-2.48, 1.44, 29.78], [-4.66, 0.15, 29.78], [-4.65, 2.69, 28.2], [-1.78, 2.69, 27.61], [-3.23, 0.15, 27.09], [-1.07, 1.42, 25.51], [-1.07, 3.96, 25.51], [-3.24, 2.69, 25.5], [-3.29, 0.17, 23.89], [-4.64, 2.69, 23.48], [-1.77, 2.72, 22.68], [-3.94, 1.49, 21.35], [-3.96, 3.89, 21.29], [-1.85, 0.1, 21.13], [-1.65, 2.38, 19.26], [-3.93, 0.22, 19.36], [-0.35, 0.17, 31.35], [-6.8, 1.41, 29.78], [-6.8, 3.97, 29.78], [-0.34, 2.69, 29.78], [-0.33, 0.15, 28.2], [-6.1, 0.15, 27.61], [-7.55, 2.69, 27.09], [-5.39, 3.96, 25.51], [-5.39, 1.42, 25.51], [-7.56, 0.15, 25.5], [-7.54, 2.68, 23.99], [-0.38, 0.15, 23.39], [-6.18, 0.12, 22.32], [-8.35, 3.93, 21.17], [-8.37, 1.41, 21.26], [-6.19, 2.66, 21.63], [-5.88, 2.52, 19.1], [-7.63, 0.25, 19.33]], "relaxed_positions_A": [[-5.76, 2.41, 7.05], [-4.32, 0.94, 7.1], [-5.76, 0.01, 8.38], [-4.32, 3.38, 8.4], [-5.76, 2.54, 9.9], [-4.32, 0.84, 9.91], [-5.76, 0.0, 11.35], [-4.32, 3.39, 11.35], [-5.76, 2.54, 12.82], [-4.32, 0.85, 12.81], [-5.76, 5.08, 14.27], [-4.32, 3.38, 14.27], [-5.76, 2.55, 15.76], [-4.32, 0.85, 15.75], [-5.76, 5.04, 17.16], [-4.36, 3.47, 17.09], [-2.88, 2.41, 7.05], [-1.44, 0.94, 7.1], [-2.88, 0.01, 8.38], [-1.44, 3.38, 8.4], [-2.88, 2.54, 9.9], [-1.44, 0.84, 9.91], [-2.88, 0.0, 11.35], [-1.44, 3.39, 11.35], [-2.88, 2.54, 12.83], [-1.44, 0.85, 12.82], [-2.88, 5.08, 14.28], [-1.44, 3.38, 14.29], [-2.89, 2.54, 15.8], [-1.44, 0.86, 15.78], [-2.93, 5.0, 17.18], [-1.44, 3.48, 17.11], [-8.64, 2.41, 7.05], [-7.2, 0.94, 7.1], [-8.64, 0.01, 8.38], [-7.2, 3.38, 8.4], [-8.64, 2.54, 9.9], [-7.2, 0.84, 9.91], [-8.64, 0.0, 11.35], [-7.2, 3.39, 11.35], [-0.0, 2.54, 12.83], [-7.21, 0.85, 12.81], [-0.0, 5.08, 14.28], [-7.21, 3.38, 14.27], [-8.64, 2.54, 15.8], [-7.21, 0.85, 15.75], [-8.61, 4.99, 17.18], [-7.17, 3.47, 17.07], [-4.67, 2.7, 31.44], [-2.47, 3.94, 29.87], [-2.48, 1.43, 29.87], [-4.66, 0.15, 29.87], [-4.64, 2.68, 28.29], [-1.77, 2.69, 27.7], [-3.22, 0.15, 27.18], [-1.06, 1.41, 25.6], [-1.07, 3.95, 25.6], [-3.23, 2.68, 25.59], [-3.27, 0.16, 24.0], [-4.63, 2.69, 23.53], [-1.77, 2.7, 22.73], [-3.93, 1.45, 21.43], [-3.94, 3.89, 21.36], [-1.83, 0.08, 21.15], [-1.62, 2.44, 19.29], [-3.76, 0.2, 19.45], [-0.34, 0.16, 31.44], [-6.79, 1.4, 29.87], [-6.8, 3.97, 29.87], [-0.33, 2.69, 29.87], [-0.32, 0.15, 28.29], [-6.1, 0.15, 27.7], [-7.55, 2.68, 27.18], [-5.38, 3.95, 25.6], [-5.39, 1.42, 25.6], [-7.55, 0.15, 25.59], [-7.52, 2.68, 24.08], [-0.37, 0.14, 23.45], [-6.15, 0.13, 22.41], [-8.31, 3.94, 21.26], [-8.33, 1.42, 21.36], [-6.16, 2.69, 21.64], [-5.86, 2.46, 19.11], [-7.84, 0.26, 19.4]], "largest_force_eV_per_A": 0.077}, "notes_on_the_results": {"warnings": ["The joined cell has rearranged, moving an atom of Ni in LaNi₂ by 2.7 Å, and another search could end elsewhere.", "Alone, the slab of LaNi₂ has rearranged, moving an atom of Ni by 3.2 Å. Its bare levels are that slab's, and the work is measured against it."]}, "run_times": ["structure search with the learned potential PET-MAD and D3 (84 atoms): 206 s on 16 vCPUs (AMD EPYC).", "r²SCAN+rVV10 relaxation of a slab in our DFT code, 3 runs (48 to 84 atoms): 90 to 292 s each on 16 vCPUs (Intel Xeon).", "r²SCAN+rVV10 single point of a slab in our DFT code, 3 runs (48 to 84 atoms): 49 to 191 s each on 16 vCPUs (AMD EPYC, Intel Xeon).", "r²SCAN+rVV10 relaxation of a slab in our DFT code, 2 runs (36 atoms): 223 to 241 s each on 16 vCPUs (Intel Xeon).", "r²SCAN+rVV10 single point of a slab in our DFT code, 2 runs (36 atoms): 237 to 468 s each on 16 vCPUs (Intel Xeon)."]}